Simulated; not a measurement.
{"formula": "Rh2FeGe", "space_group": "P4/mmm", "property": "band gap", "method": {"name": "HSE06, without phonons or spin–orbit coupling", "program": "dft", "known_error": "In our tests HSE06 closed several narrow gaps, of up to 0.3 eV, and an optical one of 0.75 eV. A zero can also be false where the real crystal has a lower symmetry."}, "notes": ["The remaining notes are on the crystal's structure and ground state.", "r²SCAN puts the magnetic metals Cr, Fe and Co too low in energy beside many of their compounds, so one that has been made can seem unstable, most of all where that element is among its competing phases.", "r²SCAN can give a metal moments that are too large, or that the real one lacks, and can choose the wrong order."], "caution": "The crystal's structure or ground state is in some doubt; see the notes after the results.", "structure": {"cell": {"a": 4.003, "c": 3.382}, "sites": [["Rh", "2e", 0, 0.5, 0.5], ["Fe", "1a", 0, 0, 0], ["Ge", "1c", 0.5, 0.5, 0]], "relaxed_in": "r²SCAN", "starting_structure": "a calculated one from the Alexandria database"}, "values": {"band_gap_eV": 0.0}, "ground_state": {"method": "r²SCAN", "program": "dft", "energy_above_hull_meV_per_atom": 75, "band_gap_eV": 0.0, "magnetic_order": "antiferromagnetic"}, "notes_on_the_results": {"notes": ["The remaining notes are on the crystal's structure and ground state.", "Another structure of this formula, one built by analogy with a form of Rh₂FeSn, in space group I4/mmm, lies 66 meV per atom below the crystal."]}, "run_times": {"this_property": ["HSE06 single point with band energies (8 atoms, 128 k-points, bands at 9 k-points, spin-polarised): 39 s on 16 vCPUs (Intel Xeon).", "HSE06 single point (8 atoms, 128 k-points, spin-polarised): 38 s on 16 vCPUs (Intel Xeon).", "Together these used 21 vCPU-minutes."]}}